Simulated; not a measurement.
{"formula": "Na3Cd2RuO6", "space_group": "C2/m", "property": "altermagnetism and spin splitting", "method": {"name": "r²SCAN", "program": "dft", "known_error": "Its classing of a given order agreed with a second analysis for all 137 antiferromagnets in our tests, so it is as sure as the calculated order and structure."}, "notes": ["These values belong to the calculated collinear order, which may well not be the real one, and another order would have others.", "In the calculated order, spins are opposed in half of the Ru–Ru pairs at 5.64 Å and in all at 5.66 Å. The real crystal's pattern can be another.", "The remaining notes are on the crystal's structure and ground state.", "r²SCAN can choose the wrong magnetic order, or give one to a crystal that really has none."], "caution": "The crystal's structure or ground state is in some doubt; see the notes after the results.", "values": {"is_altermagnet": false, "largest_spin_moment_within_a_sphere_μB": 1.64}, "structure": {"cell": {"a": 5.658, "b": 9.763, "c": 5.675, "beta": 109.98}, "sites": [["Na", "2a", 0, 0, 0], ["Na", "4g", 0, 0.3337, 0], ["Cd", "4h", 0, 0.1671, 0.5], ["Ru", "2d", 0, 0.5, 0.5], ["O", "4i", 0.2821, 0, 0.707], ["O", "8j", 0.2162, 0.3552, 0.7158]], "relaxed_in": "r²SCAN", "starting_structure": "a calculated one, made by putting other elements into a structure from the Materials Project or the Crystallography Open Database and relaxing it with the learned potential PET-OMat"}, "ground_state": {"method": "r²SCAN", "program": "dft", "energy_above_hull_meV_per_atom": 12, "magnetic_order": "antiferromagnetic"}, "notes_on_the_results": {"notes": ["It isn't an altermagnet, since a translation takes one spin's atoms to the other's, which makes the two spins' bands the same at every k-point. None of the orders that were searched is one.", "The remaining notes are on the crystal's structure and ground state.", "A non-collinear magnetic order, of which none was calculated, is likely to be lower.", "Without a U, the gap in r²SCAN of a compound with moments on an open d shell can be several times too narrow.", "The ground state leaves out spin–orbit coupling, which is strong on Ru, and can change or remove the moments, and with them the order and any gap."]}}